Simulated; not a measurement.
{"formula": "CaLaZnSn", "space_group": "F-43m", "property": "plasma frequency and Fermi velocity", "method": {"name": "r²SCAN", "program": "The DFT code and BoltzTraP2 26.3.1", "known_error": "In our tests on 28 metals, its plasma frequencies missed the measured ones by 13% in the median and were mostly too high, most of all in the magnets Fe and FeSn, at 1.7 and 2.6 times the measured."}, "notes": ["BoltzTraP2 interpolated the bands from 165 irreducible k-points. The sums over the Fermi surface are at 300 K, without spin–orbit coupling. The plasma frequency is Drude's, unscreened. All electrons are taken to have one mean free path λ, which isn't calculated. Correlations that make electrons heavier are left out."], "structure": {"cell": {"a": 7.634}, "sites": [["Ca", "4a", 0, 0, 0], ["La", "4b", 0.5, 0.5, 0.5], ["Zn", "4c", 0.25, 0.25, 0.25], ["Sn", "4d", 0.75, 0.75, 0.75]], "relaxed_in": "r²SCAN", "starting_structure": "a calculated one from the Alexandria database"}, "values": {"plasma_frequency_eV": 4.19, "rms_fermi_velocity_1e5_m_per_s": 4.98, "resistivity_times_mean_free_path_1e-16_ohm_m2": 15.0}, "ground_state": {"method": "r²SCAN", "program": "dft", "energy_above_hull_meV_per_atom": 117, "magnetic_order": "none"}, "notes_on_the_results": {"notes": ["On their own k-mesh, these sums have 0.75 states per eV and atom at the Fermi level."]}, "run_times": {"this_property": ["r²SCAN single point with band energies, 5 runs (4 atoms, 432 k-points): from 8 s (bands at 35 k-points) to 69 s (bands at 320 k-points) on 4 vCPUs, summing to 2.4 min.", "BoltzTraP2, band interpolation and Boltzmann transport, 3 runs (4 atoms, 4 bands): from 6 s (35 irreducible k-points) to 7 s (165 irreducible k-points) on 4 vCPUs (AMD EPYC), summing to 19 s.", "Together these used 11 vCPU-minutes."]}}